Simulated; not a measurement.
{"formula": "Fe3(SO4)4·14H2O", "space_group": "P-1", "property": "orbital make-up of the electronic states", "method": {"name": "r²SCAN+U+rVV10 (U = 2.5 eV on Fe), with Löwdin's projections of the states", "program": "our DFT code", "known_error": "In our tests on eleven compounds of Cr to Ni, VASP's U, which acts on other orbitals than our DFT code's, gave the d states 1 to 9 points more of the valence edge, in one made the lowest empty state another band's, and moved the d states' centre up by up to 0.4 eV and the anion's p down by up to 0.6 in the five where those were compared, while another choice of orbitals often changes a share by 10 to 60% of itself."}, "notes": ["Our DFT code projects the states on free atoms' orbitals, made orthogonal by Löwdin's method, and our own script averages over energy, so counts and shares are approximate.", "A shell's centre is the mean energy of the middle 80% of its filled states, over all its element's atoms, and its marks are the means around their 10% and 90% points. Its count includes its share of the bonds, so a formally empty shell has one too.", "Energies are from the valence-band top, and states are counted down to −12 eV. A shell may have gaps between its marks, so its centre is a mean and needn't be a level. Weight in a distant band can pull a mark far out, and the centre too.", "The U lowers the filled states of the shell that it acts on and raises the empty ones, so these figures depend on its size.", "The shares of the highest filled and the lowest empty state are means over any states that are degenerate with them. Those within 0.3 eV can differ, since a flatter band nearby can outweigh that state.", "The rest of the states lies in shells that aren't named, such as most elements' outer s, or in no orbital, as between the atoms. Most metals' empty p shells aren't projected on, so their neighbours' counts and shares take in part of that weight.", "The remaining notes are on the crystal's structure and ground state.", "In our tests on oxides, the gap in r²SCAN with a U missed measured ones by 0.5 eV on average, and was about as often too wide as too narrow.", "r²SCAN+U+rVV10 can choose the wrong magnetic order, or give one to a crystal that really has none."], "caution": "Some of these results are doubtful; see the notes after them.", "values": {"filled_shells": {"Fe 3d": {"electrons_per_atom": 5.8, "centre_eV": -6.61, "lower_mark_eV": -9.9, "upper_mark_eV": -1.8}, "H 1s": {"electrons_per_atom": 0.4, "centre_eV": -9.37, "lower_mark_eV": -10.7, "upper_mark_eV": -6.7}, "S 3p": {"electrons_per_atom": 1.2, "centre_eV": -8.34, "lower_mark_eV": -10.1, "upper_mark_eV": -5.9}, "O 2p": {"electrons_per_atom": 5.0, "centre_eV": -5.66, "lower_mark_eV": -9.7, "upper_mark_eV": -2.9}}, "shares_within_0.3_eV_of_the_valence_band_top_percent": {"Fe 3d": 96, "O 2p": 2, "H 1s": 1, "the rest": 1}, "shares_within_0.3_eV_of_the_conduction_band_bottom_percent": {"Fe 3d": 91, "O 2p": 7, "H 1s": 1, "the rest": 1}, "shares_of_the_highest_filled_state_percent": {"Fe 3d": 96, "O 2p": 2, "H 1s": 1, "the rest": 1}, "shares_of_the_lowest_empty_state_percent": {"Fe 3d": 92, "O 2p": 6, "H 1s": 1, "the rest": 1}, "other_spins_edge_below_the_valence_band_top_eV": 1.71, "other_spins_edge_above_the_conduction_band_bottom_eV": 3.39, "top_and_bottom_have_opposite_spins": false}, "structure": {"cell": {"a": 6.376, "b": 6.274, "c": 14.911, "alpha": 86.6, "beta": 91.9, "gamma": 79.69}, "sites": [["Fe", "1a", 0, 0, 0], ["Fe", "2i", 0.3974, 0.3501, 0.3175], ["H", "2i", 0.0033, 0.7489, 0.1643], ["H", "2i", 0.022, 0.3836, 0.2363], ["H", "2i", 0.0881, 0.141, 0.2773], ["H", "2i", 0.1656, 0.2567, 0.1165], ["H", "2i", 0.1959, 0.3422, 0.0158], ["H", "2i", 0.2306, 0.8123, 0.1473], ["H", "2i", 0.1902, 0.3124, 0.4763], ["H", "2i", 0.2479, 0.4996, 0.6213], ["H", "2i", 0.2848, 0.0822, 0.4435], ["H", "2i", 0.2966, 0.9904, 0.6766], ["H", "2i", 0.3047, 0.6825, 0.5521], ["H", "2i", 0.3454, 0.7301, 0.9463], ["H", "2i", 0.3927, 0.9644, 0.9185], ["H", "2i", 0.4773, 0.0468, 0.7413], ["S", "2i", 0.0921, 0.7732, 0.3853], ["S", "2i", 0.3719, 0.3986, 0.8368], ["O", "2i", 0.0251, 0.0305, 0.6658], ["O", "2i", 0.0551, 0.3606, 0.5782], ["O", "2i", 0.0857, 0.8209, 0.1222], ["O", "2i", 0.1123, 0.2619, 0.0546], ["O", "2i", 0.1464, 0.2619, 0.2465], ["O", "2i", 0.1742, 0.4107, 0.7806], ["O", "2i", 0.2277, 0.8345, 0.4581], ["O", "2i", 0.2337, 0.6466, 0.3208], ["O", "2i", 0.2934, 0.2385, 0.4358], ["O", "2i", 0.3123, 0.8838, 0.9578], ["O", "2i", 0.3323, 0.4504, 0.9294], ["O", "2i", 0.3462, 0.6011, 0.6109], ["O", "2i", 0.4529, 0.9652, 0.6881], ["O", "2i", 0.4958, 0.5634, 0.7987], ["O", "2i", 0.5006, 0.1772, 0.8332]], "relaxed_in": "r²SCAN+U+rVV10 (U = 2.5 eV on Fe)", "starting_structure": "a measured one from the Crystallography Open Database"}, "ground_state": {"method": "r²SCAN+U+rVV10", "program": "our DFT code", "energy_above_hull_meV_per_atom": 2, "magnetic_order": "ferromagnetic", "kind_of_order_is_decided_in_this_method": false}, "notes_on_the_results": {"notes": ["What a shell has below the lowest energy that is counted, as in the 2s bands of N, O and F, is left out, so its count can be short. That limit may run through a band here, so the marks and centres of H 1s and S 3p may depend on it.", "The remaining notes are on the crystal's structure and ground state.", "The magnetic order is undecided, since the lowest states are too close to rank with confidence.", "The electrons with a U may settle in several states, and this is the lowest that a search found in this cell."]}, "run_times": {"this_property": ["Our DFT code, r²SCAN+U+rVV10 single point with density of states (65 atoms, 75 k-points, 324-point k-mesh for the density of states, spin-polarised): 11 min on 16 vCPUs (Intel Xeon)."]}}